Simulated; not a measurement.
{"property": "adsorption energy", "adsorbate": "AlMe3", "adsorbate_name": "trimethylaluminium", "adsorbate_formula": "C3H9Al", "surface": "bare bixbyite In₂O₃(111)", "series": ["Adsorption of the methylaluminium chlorides on bare bixbyite In₂O₃(111), changing the number of Cl", "Adsorption of compounds of Al on bare bixbyite In₂O₃(111), changing the ligands", "Adsorption of the compounds MMe3 on bare bixbyite In₂O₃(111), changing the central atom M", "Adsorption of AlMe3 on bare oxides, changing the oxide", "Adsorption of AlMe3 on bixbyite In₂O₃(111), changing how the surface is ended"], "definition": "The energy of the slab with one adsorbate, less those of the relaxed clean slab and the free adsorbate, so that a negative one means binding. It has no zero-point, thermal or spin–orbit term.", "method": "Plane-wave PAW DFT, with a dipole correction and Gaussian smearing of 0.01 eV, extrapolated to none. r²SCAN+rVV10 relaxed the slabs at a cutoff of 570 eV with the Γ point. rev-vdW-DF2, RPBE-D3, HSE06-D3 and ωB97M-V are self-consistent single points on those structures, at 510 eV (570 for ωB97M-V). D3 is the dftd3 library's, with zero damping for RPBE and Becke–Johnson damping for HSE06. The free adsorbate is in a box, at Γ, relaxed from a conformer that the learned potential OrbMol chose. The DFT code's cutoffs are the middle of a smooth edge, and its single points have its search for lower electronic states. The slab's runs have no spin, and that with the adsorbate was tested for a magnetic state.", "slab": "The slab was cut from the bulk crystal, with 3 trilayers, of which the lowest is held. Its back is bare and relaxed. Its cell has 72 O and 48 In, and one adsorbate on one side, which is 0.56 per nm².", "search": "The learned potential PET-MAD with D3 and another learned potential proposed poses from 240 starts and 48 further moves. DFT took a few steps in 10 trials, and went on to relax 3. The search was for the whole molecule, and didn't look for its reactions, whose products may lie much lower. Starts were put in contact, so a barrier may lie between the gas and a structure here.", "known_errors": "Against 25 measured energies of small molecules on bare MgO, TiO₂ and ZnO, r²SCAN+rVV10 passed our check. It missed them by 0.12 eV on average (20% of their mean), always binding too strongly, and changes between like cases by 0.08 eV (23%). The other methods' errors in the energies were 9% in rev-vdW-DF2, 17% in RPBE-D3, 24% in HSE06-D3 and 19% in ωB97M-V. None of those adsorbates had Al, so this case counts as unchecked. In 76 adsorptions of molecules on silicon and, less often, its oxide and nitride, mostly weak ones, the mean differences from our values corrected to CCSD(T) were 8% (0.05 eV) for r²SCAN+rVV10, 10% for rev-vdW-DF2, 12% for ωB97M-V, 15% for RPBE-D3 and 17% for HSE06-D3. In 70 random cases, two searches that were at least as thorough as this one differed by over 0.05 eV in five (by up to 1.2 eV, or about 50%), and in a sixth only one of them found a minimum with the molecule whole. So a lower structure is missed in a few per cent or more. In 25 cases, 1.3 to 2 times the area moved the energy by 0.02 eV on average (1%), and 0.19 at most. In 27 cases on nine crystalline faces, a slab half as thick again moved it by 0.01 eV on average (1%) and 0.08 at most, but on rutile TiO₂(110) the thickness moved it by up to 0.3 eV (12%).", "notes": ["The energies count from a single molecule, but its vapour can be largely dimers or larger clusters, from which it would bind less strongly."], "doubts": ["Some of these results are doubtful; see the notes after them."], "adsorption_energy_eV": {"r²SCAN+rVV10": -2.45, "rev-vdW-DF2": -2.03, "RPBE-D3": -1.88, "HSE06-D3": -2.53, "ωB97M-V": -2.5}, "agreement": "The 5 functionals agree on the sign. They span 0.65 eV, or 27% of r²SCAN+rVV10's value.", "the_same_from_half_of_Al2Me6_eV": {"r²SCAN+rVV10": -1.89, "rev-vdW-DF2": -1.59, "RPBE-D3": -1.47, "HSE06-D3": -2.0, "ωB97M-V": -2.02}, "lower_product_from_another_start": {"about": "So in r²SCAN+rVV10 the whole adsorbate is at best metastable. The barrier to this wasn't calculated and may be high, and other products may lie lower.", "mesh": "This state may have a partly filled band, so it and the clean slab also had single points with a Γ-centred 3×3 mesh. Those raise its energy in r²SCAN+rVV10 by 0.86 eV (17% of the first value), and give the values here. A rise from filling a band belongs to this coverage, and would be smaller for a more dilute adsorbate.", "binding": "It is split into CH3Al (bonded to the surface's O) and C2H6 (with no bond to the surface). Within the adsorbate 2 Al–C bonds opened and 1 C–C bond formed. Within the slab 1 In–O bond opened.", "energy_from_the_same_zero_eV": {"r²SCAN+rVV10": -4.35, "rev-vdW-DF2": -4.58, "RPBE-D3": -4.23, "HSE06-D3": null, "ωB97M-V": null}, "why_null": {"HSE06-D3": "It was run only on the first mesh, which is too coarse for this state.", "ωB97M-V": "This state may have a partly filled band, which a hybrid with full exchange at long range doesn't suit."}, "the_same_on_the_first_mesh_which_is_too_coarse_eV": {"r²SCAN+rVV10": -5.22, "rev-vdW-DF2": -5.45, "RPBE-D3": -5.09, "HSE06-D3": -5.12, "ωB97M-V": null}}, "log10_of_the_desorption_rate_per_s": {"about": "Only an estimate, which takes the binding energy for the barrier. Its prefactor of 1e16 per second is assumed, and could be off by two or three powers of ten. Each 0.1 eV of error in the energy is about another, and r²SCAN+rVV10 mostly binds too strongly, so the true rate is probably higher, and may lie outside the range. A reaction may come first.", "150 °C": {"r²SCAN+rVV10": -13, "range_over_the_functionals": [-14, -6]}, "300 °C": {"r²SCAN+rVV10": -6, "range_over_the_functionals": [-6, -1]}}, "in_r²SCAN+rVV10": {"geometry": {"about": "A bond here is a distance within 0.4 Å of the sum of two covalent radii, or 0.3 Å with H.", "binding": "Its Al is bonded to 1 O of the surface; 1 of its C is bonded to 1 In of the surface.", "bonds_to_the_surface": {"adsorbate Al (which had bonds to 3 C) to surface O (which had bonds to 3 In)": {"ang": [1.79], "bond_index_ICOBI": [0.56]}, "adsorbate C (which had bonds to 1 Al and 3 H) to surface In (which had bonds to 5 O)": {"ang": [2.37], "bond_index_ICOBI": [0.42]}}, "height_of_its_lowest_C_over_the_outermost_O_ang": 1.18, "its_most_changed_bonds_free_and_adsorbed_ang": {"Al–C": [[1.953, 2.256], [1.953, 1.959], [1.953, 1.954]]}, "angles_free_and_adsorbed_deg": {"at its bonded Al": [[120.0, 120.0, 120.0], [102.8, 102.8, 123.7]]}, "largest_move_in_the_slab_but_for_H_ang": {"In": 0.2}, "shortest_distance_to_its_periodic_images_ang": 9.55}, "parts_of_the_energy_eV": {"straining_the_slab": 0.48, "straining_the_adsorbate": 1.5, "joining_the_two_in_those_shapes": -4.43}, "rVV10's_term_within_the_whole_eV": -0.39, "bader_charges_e": {"net_on_the_adsorbate's_atoms": 0.2, "at_its_closest_bonds_before_and_after": {"adsorbate Al (which had bonds to 3 C)": [2.35, 2.43], "surface O (which had bonds to 3 In)": [-1.24, -1.47], "adsorbate C (which had bonds to 1 Al and 3 H)": [-0.75, -0.62], "surface In (which had bonds to 5 O)": [1.89, 1.88]}}, "dipole_of_the_free_adsorbate_debye": 0.0, "shift_of_the_vacuum_level_on_adsorption_eV": 0.15, "structure": {"about": "In Å, from the slab's nearest atom, with z along the outward normal.", "cell_ang": [[14.324, 0.0, 0.0], [-7.162, 12.405, 0.0], [0.0, 0.0, 29.0]], "adsorbate": ["Al -0.72 0.10 1.64", "C -0.90 -1.67 2.46", "H -1.38 -1.63 3.44", "H 0.08 -2.12 2.61", "H -1.47 -2.37 1.84", "C -2.85 0.63 1.11", "H -2.79 0.37 2.18", "H -3.56 -0.11 0.71", "H -3.35 1.61 1.14", "C -0.11 1.69 2.61", "H -0.59 1.78 3.59", "H 0.97 1.66 2.78", "H -0.32 2.61 2.06"], "nearest_atoms_of_the_slab": ["O 0.00 0.00 0.00", "In -1.75 1.24 -0.90", "O -1.70 -3.13 -0.62", "O -1.81 3.37 -0.48", "O -5.15 -1.09 -1.47", "O -3.67 1.77 -1.74", "O 1.70 3.04 -0.10", "In -3.41 -2.25 -1.42", "In -5.62 1.14 -1.20", "O -1.97 -0.67 -1.92", "In -3.75 3.95 -0.97", "O -5.71 3.21 -0.56", "In -0.15 -1.81 -1.25", "O 1.41 -3.04 -0.46", "In 0.09 4.00 -1.17", "In 1.67 1.06 -0.93"]}}, "orbital_levels_from_the_vacuum_eV": {"about": "A thin slab's edges differ from a thick crystal's, and may be those of either face. An empty level within 1.2 eV of the vacuum is left out.", "r²SCAN+rVV10": {"clean_slab_over_the_whole_zone": {"highest_filled": -6.5, "lowest_empty": -5.09}, "free_adsorbate": {"highest_filled": -6.51}, "with_the_adsorbate_on_the_mesh": {"highest_filled": -6.15, "lowest_empty": -5.21, "shares_of_those_on_the_adsorbate": [0.93, 0.01]}}, "HSE06": {"clean_slab_over_the_whole_zone": {"highest_filled": -7.18, "lowest_empty": -4.79}, "free_adsorbate": {"highest_filled": -7.15}, "with_the_adsorbate_on_the_mesh": {"highest_filled": -6.72, "lowest_empty": -4.93, "shares_of_those_on_the_adsorbate": [0.93, 0.01]}}}, "notes_on_the_results": {"doubts": ["In the product from another start the highest filled level lies on the slab, and in HSE06 is 1.9 eV above that of the clean one, when both are counted from the vacuum on the slab's far side. That is close to the clean one's gap on the relaxations' mesh (2.4 eV), given that a transfer of charge also shifts the bands. So electrons have probably gone into the slab's conduction band. That energy may then depend more than usual on the coverage and the functional, and a self-trapped state, which could be lower, wasn't searched for."]}, "runs_below": "They are those on the slab with its adsorbate, and any that ran out of memory. The references' had like inputs, and are left out with their warnings. The first steps were stopped after six on purpose, which the DFT code can call a failure.", "run_times": ["relaxations with a learned potential, and not DFT (133 atoms): 43 s on one shared H100.", "search for poses with the learned potential PET-MAD-S 1.6.0 and D3 (133 atoms): 878 s on 16 vCPUs (Intel Xeon).", "r²SCAN+rVV10 first steps from several poses in the DFT code, 3 runs (133 atoms): 312 to 683 s each on 8 vCPUs (AMD EPYC).", "r²SCAN+rVV10 relaxation, 3 runs (133 atoms): 169 to 871 s each on 8 vCPUs (AMD EPYC).", "r²SCAN+rVV10 single point, 3 runs (133 atoms): 134 to 177 s each on 16 vCPUs (AMD EPYC).", "rev-vdW-DF2 and RPBE single points, 2 runs (133 atoms): 62 to 103 s each on 8 vCPUs (AMD EPYC).", "HSE06 single point, 2 runs (133 atoms): 18 to 19 s each on one H200.", "ωB97M-V single point, 2 runs (133 atoms): 29 to 39 s each on one H200.", "run in the DFT code that needed more memory: 50 s on 8 vCPUs (AMD EPYC).", "rev-vdW-DF2 single point (133 atoms): 115 s on 16 vCPUs (Intel Xeon).", "RPBE single point (133 atoms): 100 s on 16 vCPUs (AMD EPYC)."]}